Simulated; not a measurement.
{"formula": "Sc6IrAu5", "space_group": "Cmmm", "property": "electric field gradients and quadrupole couplings", "method": {"name": "r²SCAN", "program": "dft", "known_error": "In our tests on 74 crystals, 83 quadrupole couplings of various elements lay typically 10% from the measured ones, and within 25% four times in five, though small ones can be far off."}, "notes": ["Spin–orbit coupling is left out, which can move the gradients at and beside Ir and Au. In our tests it moved some heavy elements' by next to nothing, and Bi's in Bi₂Se₃ by over half."], "caution": "Some of these results are doubtful; see the notes after them.", "values": {"sites": null}, "structure": {"cell": {"a": 4.758, "b": 14.256, "c": 6.692}, "sites": [["Sc", "4k", 0, 0, 0.2413], ["Sc", "8n", 0, 0.3378, 0.2445], ["Ir", "2b", 0.5, 0, 0], ["Au", "2c", 0.5, 0, 0.5], ["Au", "4i", 0, 0.1662, 0], ["Au", "4j", 0, 0.1678, 0.5]], "relaxed_in": "r²SCAN", "starting_structure": "a calculated one from the Alexandria database"}, "ground_state": {"method": "r²SCAN", "program": "dft", "energy_above_hull_meV_per_atom": 19, "magnetic_order": "none"}, "notes_on_the_results": {"notes": ["The gradients are for atoms at rest. Vzz is the tensor's principal value of largest size, in 10²¹ V/m², and η its asymmetry. C_Q is the size of eQVzz/h, for ¹⁹⁷Au, which has spin 3/2 and Q = +547 mb (Stone, IAEA, INDC(NDS)-0833, 2021). A site's number counts its element's sites in the structure's order. None is given as a value, since a gradient at Au didn't settle.", "At Au1, Vzz = −3.39 along c and η = 0.92, so ¹⁹⁷Au has C_Q = 44.9 MHz and its NQR line at 25.4 MHz.", "The gradient at Au2 didn't settle, since its Vzz of about −1.75 changes by 0.87 on a coarser mesh of k-points.", "The gradient at Au3 didn't settle, since its Vzz of about +1.21 changes by 0.74 on a coarser mesh of k-points.", "By Löwdin's projections, Au1's d orbitals hold 9.60 electrons, and dxy + dx²−y² − (dxz + dyz)/2 − dz² is 0.00, with z along the axis of Vzz. These counts move charge from anions to cations, so they compare only between sites with like neighbours, and to about 0.03 electron. A positive imbalance makes Vzz more positive, but uneven p orbitals, which aren't counted, often outweigh it.", "Vzz at other sites: Sc1 −0.86 (with η = 0.92, so of unsure sign), Sc2 −0.89, Ir +4.03.", "At another element's site that isn't called unsure, a coarser mesh of k-points may change the gradient by up to a quarter, or by 0.04 × 10²¹ V/m² where it is small."]}, "run_times": {"this_property": ["r²SCAN single point with electric field gradients (12 atoms, 900 k-points, 800 eV cutoff): 69 s on 16 vCPUs (AMD EPYC).", "r²SCAN single point with electric field gradients (12 atoms, 384 k-points, 800 eV cutoff): 2.7 min on 4 vCPUs (AMD EPYC).", "r²SCAN single point (12 atoms, 384 k-points): 62 s on 4 vCPUs (AMD EPYC).", "Together these used 33 vCPU-minutes."]}}